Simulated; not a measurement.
{"material": "CdSe₀.₃₇₅Te₀.₆₂₅/In₀.₅Ga₀.₅Sb on CdSe₀.₃₇₅Te₀.₆₂₅(110)", "family": "junctions between semiconductors of different families", "design": {"substrate": "CdSe0.375Te0.625", "face": "110", "first": "CdSe0.375Te0.625", "second": "In0.5Ga0.5Sb"}, "junction": "CdSe₀.₃₇₅Te₀.₆₂₅/In₀.₅Ga₀.₅Sb on CdSe₀.₃₇₅Te₀.₆₂₅(110)", "substrate": "CdSe0.375Te0.625", "face": "110", "method": "VASP. Each layer is strained to the substrate's lattice and relaxed in r²SCAN+rVV10. Its band edges are HSE06's, plus the shift that spin–orbit coupling gives the valence edge in r²SCAN. A superlattice of the two, relaxed in r²SCAN, lines them up. An alloy's conduction edge is the centre of its lowest unfolded valley. Its valence edge comes from the centre of its cell's three top levels, split again by the standard three-band formula, with its parents' calculated splitting under this strain and the cell's own strength of spin–orbit coupling.", "check_against_measurements": {"summary": "Against 14 measured junctions between families, the barrier for holes missed by 0.38 eV on average and by up to 0.75. Ten have germanium or its tin alloy as one side, six of them from one laboratory, and all ten steps came out too large in size. Only two join a III–V to a II–VI, and both came out about 0.2 eV too small. The other two, with silicon and copper chloride, came out 0.6 eV too small, and silicon-rich layers were left out of these rules after that was seen. Ten were measured on (001), where the offset depends on the interface's make-up, and all were calculated on (110). Barriers for electrons missed by 0.34 on average, their changes were no better than predicting none, and the gaps weren't scored.", "properties": {"barrier for holes": {"bar": "missed, with values 0.38 eV off on average against a bar of 0.34, though its error in a change is 0.17 where predicting no change has 0.49", "least_change_taken_as_resolved": "0.65 eV"}}, "failed": {"barrier for electrons": "an error in a change of 0.34 eV, against a bar of 0.17 and 0.33 for predicting no change"}}, "limits": "The atoms are at rest and the interfaces abrupt. Each layer is taken as coherent and uniform, whether or not it could be grown so. This method's gaps are mostly too small, by up to about 0.3 eV in cubic III–V compounds, 0.5 in cubic II–VI ones and 0.9 in ZnO, so it can close a narrow gap that is really open. Real interfaces between families mix and dope each other, which is left out. Against the centre of the top levels in cells of 256 atoms, in r²SCAN without spin–orbit coupling, an alloy's valence edge was mostly within 0.04 eV, but up to 0.12 too low in alloys of very unlike anions, whose highest, partly localised level lay up to 0.18 above it. The small cell also mixes the valleys, so the conduction edge can lie 0.3 eV above the cell's lowest level, and is then uncertain by about 0.1.", "definition": "A barrier is the step in energy that a carrier meets in passing from the first layer into the second, as the mean of the superlattice's two interfaces. For electrons it is the second layer's conduction edge less the first's, and for holes the first layer's valence edge less the second's.", "barriers_eV": {"HSE06": {"electrons": -0.094, "holes": -0.959}, "HSE06 with spin–orbit coupling": {"electrons": -0.094, "holes": -0.93}}, "alignment_as_calculated": "of type I, with both carriers in the second layer, though its smaller barrier is near enough to zero for the method's error to change the type", "first_layer": {"material": "CdSe0.375Te0.625", "cell": "one special quasirandom structure of 32 atoms", "unstrained_a_by_Vegards_law_A": 6.373, "mean_strain_in_plane_percent": 0.0, "strain_along_growth_axis_percent": 0.01, "mean_tensile_stress_in_plane_GPa": 0.0, "mean_bond_lengths_A": {"Cd–Se": 2.673, "Cd–Te": 2.815}, "band_gap_eV": {"HSE06": 1.368, "HSE06 with spin–orbit coupling": 1.142}, "HSE06_valleys_above_conduction_edge_eV": {"Γ": [0.0], "L": [1.38, 1.39, 1.38, 1.38], "X": [2.07, 2.07, 2.03], "Δ": [2.15, 2.15, 2.13]}, "splitting_of_top_two_valence_bands_from_its_parents_under_this_strain_eV": 0.0, "small_cells_own_highest_level_above_the_valence_edge_eV": 0.031, "structure_before_relaxing": {"cell_A": [[9.013, 0.0, 0.0], [0.0, 12.746, 0.0], [0.0, 0.0, 9.013]], "symbols": ["Cd", "Se", "Cd", "Se", "Cd", "Te", "Cd", "Se", "Cd", "Te", "Cd", "Te", "Cd", "Te", "Cd", "Se", "Cd", "Se", "Cd", "Te", "Cd", "Te", "Cd", "Se", "Cd", "Te", "Cd", "Te", "Cd", "Te", "Cd", "Te"], "positions_A": [[0.0, 0.0, 1.127], [0.0, 1.593, 3.38], [2.253, 3.186, 3.38], [2.253, 4.78, 1.127], [0.0, 0.0, 5.633], [0.0, 1.593, 7.886], [2.253, 3.186, 7.886], [2.253, 4.78, 5.633], [0.0, 6.373, 1.127], [0.0, 7.966, 3.38], [2.253, 9.56, 3.38], [2.253, 11.153, 1.127], [0.0, 6.373, 5.633], [0.0, 7.966, 7.886], [2.253, 9.56, 7.886], [2.253, 11.153, 5.633], [4.506, 0.0, 1.127], [4.506, 1.593, 3.38], [6.76, 3.186, 3.38], [6.76, 4.78, 1.127], [4.506, 0.0, 5.633], [4.506, 1.593, 7.886], [6.76, 3.186, 7.886], [6.76, 4.78, 5.633], [4.506, 6.373, 1.127], [4.506, 7.966, 3.38], [6.76, 9.56, 3.38], [6.76, 11.153, 1.127], [4.506, 6.373, 5.633], [4.506, 7.966, 7.886], [6.76, 9.56, 7.886], [6.76, 11.153, 5.633]]}, "structure_after_relaxing": {"cell_A": [[9.013, 0.0, 0.0], [0.0, 12.746, 0.0], [0.0, 0.0, 9.013]], "symbols": ["Cd", "Se", "Cd", "Se", "Cd", "Te", "Cd", "Se", "Cd", "Te", "Cd", "Te", "Cd", "Te", "Cd", "Se", "Cd", "Se", "Cd", "Te", "Cd", "Te", "Cd", "Se", "Cd", "Te", "Cd", "Te", "Cd", "Te", "Cd", "Te"], "positions_A": [[0.004, 0.15, 1.23], [0.034, 1.666, 3.42], [2.253, 3.182, 3.39], [2.253, 4.708, 1.172], [0.1, 0.037, 5.535], [0.036, 1.642, 7.853], [2.253, 3.356, 7.886], [2.253, 4.718, 5.592], [0.104, 6.278, 1.133], [0.038, 7.902, 3.414], [2.253, 9.624, 3.483], [2.253, 11.208, 1.154], [0.004, 6.171, 5.624], [0.036, 7.907, 7.85], [2.253, 9.664, 7.785], [2.253, 11.215, 5.607], [4.502, 0.15, 1.23], [4.472, 1.666, 3.42], [6.76, 3.079, 3.476], [6.76, 4.718, 1.166], [4.406, 0.037, 5.535], [4.47, 1.642, 7.853], [6.76, 3.246, 7.78], [6.76, 4.723, 5.583], [4.403, 6.278, 1.133], [4.468, 7.902, 3.414], [6.76, 9.507, 3.38], [6.76, 11.215, 1.153], [4.503, 6.171, 5.624], [4.47, 7.907, 7.85], [6.76, 9.555, 7.883], [6.76, 11.217, 5.604]]}}, "second_layer": {"material": "In0.5Ga0.5Sb", "cell": "one special quasirandom structure of 32 atoms", "unstrained_a_by_Vegards_law_A": 6.318, "mean_strain_in_plane_percent": 0.87, "strain_along_growth_axis_percent": -0.56, "mean_tensile_stress_in_plane_GPa": 0.9, "mean_bond_lengths_A": {"Ga–Sb": 2.676, "In–Sb": 2.821}, "band_gap_eV": {"HSE06": 0.315, "HSE06 with spin–orbit coupling": 0.118}, "HSE06_valleys_above_conduction_edge_eV": {"Γ": [0.0], "L": [0.5, 0.5, 0.63, 0.63], "Δ": [1.17, 1.17, 1.12], "X": [1.25, 1.25, 1.14]}, "splitting_of_top_two_valence_bands_from_its_parents_under_this_strain_eV": 0.068, "small_cells_own_highest_level_above_the_valence_edge_eV": 0.012, "structure_before_relaxing": {"cell_A": [[9.013, 0.0, 0.0], [0.0, 12.746, 0.0], [0.0, 0.0, 8.889]], "symbols": ["In", "Sb", "In", "Sb", "Ga", "Sb", "In", "Sb", "In", "Sb", "In", "Sb", "In", "Sb", "Ga", "Sb", "Ga", "Sb", "In", "Sb", "Ga", "Sb", "Ga", "Sb", "In", "Sb", "Ga", "Sb", "Ga", "Sb", "Ga", "Sb"], "positions_A": [[0.0, 0.0, 1.111], [0.0, 1.593, 3.333], [2.253, 3.186, 3.333], [2.253, 4.78, 1.111], [0.0, 0.0, 5.555], [0.0, 1.593, 7.778], [2.253, 3.186, 7.778], [2.253, 4.78, 5.555], [0.0, 6.373, 1.111], [0.0, 7.966, 3.333], [2.253, 9.56, 3.333], [2.253, 11.153, 1.111], [0.0, 6.373, 5.555], [0.0, 7.966, 7.778], [2.253, 9.56, 7.778], [2.253, 11.153, 5.555], [4.506, 0.0, 1.111], [4.506, 1.593, 3.333], [6.76, 3.186, 3.333], [6.76, 4.78, 1.111], [4.506, 0.0, 5.555], [4.506, 1.593, 7.778], [6.76, 3.186, 7.778], [6.76, 4.78, 5.555], [4.506, 6.373, 1.111], [4.506, 7.966, 3.333], [6.76, 9.56, 3.333], [6.76, 11.153, 1.111], [4.506, 6.373, 5.555], [4.506, 7.966, 7.778], [6.76, 9.56, 7.778], [6.76, 11.153, 5.555]]}, "structure_after_relaxing": {"cell_A": [[9.013, 0.0, 0.0], [0.0, 12.746, 0.0], [0.0, 0.0, 8.885]], "symbols": ["In", "Sb", "In", "Sb", "Ga", "Sb", "In", "Sb", "In", "Sb", "In", "Sb", "In", "Sb", "Ga", "Sb", "Ga", "Sb", "In", "Sb", "Ga", "Sb", "Ga", "Sb", "In", "Sb", "Ga", "Sb", "Ga", "Sb", "Ga", "Sb"], "positions_A": [[-0.032, -0.055, 1.078], [0.003, 1.494, 3.436], [2.293, 3.131, 3.373], [2.25, 4.787, 1.113], [-0.034, -0.049, 5.589], [-0.102, 1.601, 7.672], [2.287, 3.131, 7.737], [2.36, 4.902, 5.556], [-0.04, 6.414, 1.07], [-0.108, 8.078, 3.33], [2.285, 9.595, 3.364], [2.355, 11.159, 1.012], [-0.034, 6.416, 5.59], [0.003, 8.187, 7.772], [2.288, 9.617, 7.739], [2.251, 11.26, 5.65], [4.542, -0.066, 1.076], [4.508, 1.387, 3.33], [6.724, 3.127, 3.367], [6.758, 4.671, 1.006], [4.537, -0.058, 5.584], [4.605, 1.493, 7.772], [6.722, 3.126, 7.735], [6.655, 4.787, 5.655], [4.543, 6.41, 1.076], [4.612, 7.971, 3.431], [6.723, 9.598, 3.367], [6.66, 11.059, 1.113], [4.545, 6.425, 5.592], [4.509, 8.08, 7.678], [6.729, 9.607, 7.744], [6.757, 11.159, 5.556]]}}, "superlattice_before_relaxing": {"cell_A": [[9.013, 0.0, 0.0], [0.0, 12.746, 0.0], [0.0, 0.0, 35.797]], "symbols": ["Cd", "Se", "Cd", "Se", "Cd", "Te", "Cd", "Se", "Cd", "Te", "Cd", "Te", "Cd", "Te", "Cd", "Se", "Cd", "Se", "Cd", "Te", "Cd", "Te", "Cd", "Se", "Cd", "Te", "Cd", "Te", "Cd", "Te", "Cd", "Te", "Cd", "Se", "Cd", "Se", "Cd", "Te", "Cd", "Se", "Cd", "Te", "Cd", "Te", "Cd", "Te", "Cd", "Se", "Cd", "Se", "Cd", "Te", "Cd", "Te", "Cd", "Se", "Cd", "Te", "Cd", "Te", "Cd", "Te", "Cd", "Te", "In", "Sb", "In", "Sb", "Ga", "Sb", "In", "Sb", "In", "Sb", "In", "Sb", "In", "Sb", "Ga", "Sb", "Ga", "Sb", "In", "Sb", "Ga", "Sb", "Ga", "Sb", "In", "Sb", "Ga", "Sb", "Ga", "Sb", "Ga", "Sb", "In", "Sb", "In", "Sb", "Ga", "Sb", "In", "Sb", "In", "Sb", "In", "Sb", "In", "Sb", "Ga", "Sb", "Ga", "Sb", "In", "Sb", "Ga", "Sb", "Ga", "Sb", "In", "Sb", "Ga", "Sb", "Ga", "Sb", "Ga", "Sb"], "positions_A": [[0.004, 0.15, 1.23], [0.034, 1.666, 3.42], [2.253, 3.182, 3.39], [2.253, 4.708, 1.172], [0.1, 0.037, 5.535], [0.036, 1.642, 7.853], [2.253, 3.356, 7.886], [2.253, 4.718, 5.592], [0.104, 6.278, 1.133], [0.038, 7.902, 3.414], [2.253, 9.624, 3.483], [2.253, 11.208, 1.154], [0.004, 6.171, 5.624], [0.036, 7.907, 7.85], [2.253, 9.664, 7.785], [2.253, 11.215, 5.607], [4.502, 0.15, 1.23], [4.472, 1.666, 3.42], [6.76, 3.079, 3.476], [6.76, 4.718, 1.166], [4.406, 0.037, 5.535], [4.47, 1.642, 7.853], [6.76, 3.246, 7.78], [6.76, 4.723, 5.583], [4.403, 6.278, 1.133], [4.468, 7.902, 3.414], [6.76, 9.507, 3.38], [6.76, 11.215, 1.153], [4.503, 6.171, 5.624], [4.47, 7.907, 7.85], [6.76, 9.555, 7.883], [6.76, 11.217, 5.604], [0.004, 0.15, 10.244], [0.034, 1.666, 12.434], [2.253, 3.182, 12.403], [2.253, 4.708, 10.186], [0.1, 0.037, 14.548], [0.036, 1.642, 16.866], [2.253, 3.356, 16.899], [2.253, 4.718, 14.605], [0.104, 6.278, 10.146], [0.038, 7.902, 12.428], [2.253, 9.624, 12.496], [2.253, 11.208, 10.167], [0.004, 6.171, 14.637], [0.036, 7.907, 16.864], [2.253, 9.664, 16.798], [2.253, 11.215, 14.62], [4.502, 0.15, 10.244], [4.472, 1.666, 12.434], [6.76, 3.079, 12.49], [6.76, 4.718, 10.179], [4.406, 0.037, 14.548], [4.47, 1.642, 16.866], [6.76, 3.246, 16.794], [6.76, 4.723, 14.596], [4.403, 6.278, 10.146], [4.468, 7.902, 12.428], [6.76, 9.507, 12.393], [6.76, 11.215, 10.166], [4.503, 6.171, 14.637], [4.47, 7.907, 16.864], [6.76, 9.555, 16.896], [6.76, 11.217, 14.617], [8.981, 12.691, 19.104], [0.003, 1.494, 21.462], [2.293, 3.131, 21.399], [2.25, 4.787, 19.139], [8.978, 12.697, 23.616], [8.911, 1.601, 25.699], [2.287, 3.131, 25.764], [2.36, 4.902, 23.583], [8.972, 6.414, 19.097], [8.905, 8.078, 21.357], [2.285, 9.595, 21.391], [2.355, 11.159, 19.039], [8.979, 6.416, 23.617], [0.003, 8.187, 25.799], [2.288, 9.617, 25.765], [2.251, 11.26, 23.676], [4.542, 12.68, 19.102], [4.508, 1.387, 21.356], [6.724, 3.127, 21.393], [6.758, 4.671, 19.033], [4.537, 12.688, 23.61], [4.605, 1.493, 25.798], [6.722, 3.126, 25.762], [6.655, 4.787, 23.682], [4.543, 6.41, 19.102], [4.612, 7.971, 21.457], [6.723, 9.598, 21.393], [6.66, 11.059, 19.139], [4.545, 6.425, 23.619], [4.509, 8.08, 25.705], [6.729, 9.607, 25.77], [6.757, 11.159, 23.583], [8.981, 12.691, 27.99], [0.003, 1.494, 30.348], [2.293, 3.131, 30.285], [2.25, 4.787, 28.024], [8.978, 12.697, 32.501], [8.911, 1.601, 34.584], [2.287, 3.131, 34.649], [2.36, 4.902, 32.468], [8.972, 6.414, 27.982], [8.905, 8.078, 30.242], [2.285, 9.595, 30.276], [2.355, 11.159, 27.924], [8.979, 6.416, 32.502], [0.003, 8.187, 34.684], [2.288, 9.617, 34.65], [2.251, 11.26, 32.561], [4.542, 12.68, 27.988], [4.508, 1.387, 30.241], [6.724, 3.127, 30.278], [6.758, 4.671, 27.918], [4.537, 12.688, 32.495], [4.605, 1.493, 34.683], [6.722, 3.126, 34.647], [6.655, 4.787, 32.567], [4.543, 6.41, 27.987], [4.612, 7.971, 30.342], [6.723, 9.598, 30.278], [6.66, 11.059, 28.024], [4.545, 6.425, 32.504], [4.509, 8.08, 34.59], [6.729, 9.607, 34.656], [6.757, 11.159, 32.468]]}, "superlattice_after_relaxing": {"cell_A": [[9.013, 0.0, 0.0], [0.0, 12.746, 0.0], [0.0, 0.0, 35.797]], "symbols": ["Cd", "Se", "Cd", "Se", "Cd", "Te", "Cd", "Se", "Cd", "Te", "Cd", "Te", "Cd", "Te", "Cd", "Se", "Cd", "Se", "Cd", "Te", "Cd", "Te", "Cd", "Se", "Cd", "Te", "Cd", "Te", "Cd", "Te", "Cd", "Te", "Cd", "Se", "Cd", "Se", "Cd", "Te", "Cd", "Se", "Cd", "Te", "Cd", "Te", "Cd", "Te", "Cd", "Se", "Cd", "Se", "Cd", "Te", "Cd", "Te", "Cd", "Se", "Cd", "Te", "Cd", "Te", "Cd", "Te", "Cd", "Te", "In", "Sb", "In", "Sb", "Ga", "Sb", "In", "Sb", "In", "Sb", "In", "Sb", "In", "Sb", "Ga", "Sb", "Ga", "Sb", "In", "Sb", "Ga", "Sb", "Ga", "Sb", "In", "Sb", "Ga", "Sb", "Ga", "Sb", "Ga", "Sb", "In", "Sb", "In", "Sb", "Ga", "Sb", "In", "Sb", "In", "Sb", "In", "Sb", "In", "Sb", "Ga", "Sb", "Ga", "Sb", "In", "Sb", "Ga", "Sb", "Ga", "Sb", "In", "Sb", "Ga", "Sb", "Ga", "Sb", "Ga", "Sb"], "positions_A": [[-0.02, 0.096, 1.119], [0.033, 1.537, 3.377], [2.251, 3.065, 3.363], [2.253, 4.64, 1.156], [0.095, -0.087, 5.494], [0.032, 1.514, 7.813], [2.256, 3.22, 7.846], [2.254, 4.595, 5.564], [0.093, 6.26, 1.001], [0.038, 7.748, 3.399], [2.251, 9.478, 3.438], [2.258, 11.118, 1.122], [0.0, 6.044, 5.62], [0.035, 7.798, 7.828], [2.255, 9.549, 7.731], [2.254, 11.093, 5.548], [4.523, 0.094, 1.132], [4.472, 1.543, 3.381], [6.761, 2.957, 3.411], [6.754, 4.606, 1.067], [4.411, -0.083, 5.5], [4.474, 1.506, 7.83], [6.756, 3.122, 7.731], [6.758, 4.595, 5.526], [4.408, 6.266, 0.966], [4.466, 7.75, 3.368], [6.76, 9.345, 3.317], [6.752, 11.074, 1.078], [4.504, 6.049, 5.596], [4.472, 7.794, 7.814], [6.758, 9.445, 7.827], [6.758, 11.086, 5.524], [0.001, 0.018, 10.202], [0.034, 1.547, 12.381], [2.257, 3.056, 12.327], [2.256, 4.596, 10.129], [0.094, -0.096, 14.482], [0.02, 1.506, 16.82], [2.28, 3.215, 16.865], [2.26, 4.548, 14.548], [0.103, 6.167, 10.121], [0.041, 7.761, 12.423], [2.256, 9.49, 12.439], [2.255, 11.081, 10.117], [0.004, 6.003, 14.624], [0.018, 7.888, 16.761], [2.274, 9.636, 16.783], [2.258, 11.106, 14.541], [4.505, 0.022, 10.232], [4.475, 1.541, 12.425], [6.759, 2.956, 12.428], [6.759, 4.603, 10.126], [4.417, -0.084, 14.547], [4.498, 1.431, 16.966], [6.741, 3.16, 16.84], [6.758, 4.553, 14.572], [4.405, 6.171, 10.114], [4.47, 7.764, 12.418], [6.762, 9.37, 12.358], [6.758, 11.081, 10.128], [4.507, 6.005, 14.616], [4.489, 7.845, 16.782], [6.741, 9.556, 16.943], [6.76, 11.097, 14.57], [9.003, 12.734, 19.246], [0.001, 1.646, 21.516], [2.294, 3.269, 21.409], [2.251, 4.845, 19.099], [8.979, 12.832, 23.662], [8.914, 1.737, 25.742], [2.285, 3.274, 25.803], [2.36, 5.031, 23.607], [8.989, 6.455, 19.216], [8.906, 8.235, 21.374], [2.284, 9.736, 21.444], [2.35, 11.225, 19.067], [8.979, 6.546, 23.622], [0.004, 8.302, 25.82], [2.285, 9.74, 25.813], [2.25, 11.39, 23.73], [4.513, 12.721, 19.249], [4.507, 1.529, 21.415], [6.721, 3.27, 21.435], [6.76, 4.79, 19.081], [4.535, 12.816, 23.656], [4.601, 1.633, 25.829], [6.722, 3.257, 25.805], [6.654, 4.92, 23.727], [4.527, 6.443, 19.261], [4.61, 8.127, 21.513], [6.723, 9.755, 21.469], [6.659, 11.165, 19.219], [4.543, 6.555, 23.658], [4.507, 8.202, 25.75], [6.732, 9.724, 25.828], [6.758, 11.29, 23.659], [8.987, 12.826, 28.03], [0.004, 1.609, 30.401], [2.295, 3.249, 30.368], [2.247, 4.899, 28.09], [8.983, 12.822, 32.564], [8.917, 1.707, 34.651], [2.268, 3.252, 34.652], [2.356, 5.075, 32.522], [8.973, 6.53, 28.006], [8.904, 8.222, 30.245], [2.287, 9.724, 30.322], [2.355, 11.288, 27.968], [8.979, 6.583, 32.508], [0.016, 8.198, 34.785], [2.265, 9.65, 34.649], [2.25, 11.373, 32.624], [4.538, 12.811, 28.005], [4.507, 1.499, 30.262], [6.723, 3.241, 30.332], [6.758, 4.788, 27.969], [4.533, 12.808, 32.514], [4.593, 1.661, 34.634], [6.734, 3.209, 34.579], [6.664, 4.953, 32.584], [4.539, 6.521, 28.024], [4.614, 8.107, 30.358], [6.723, 9.736, 30.304], [6.662, 11.199, 28.06], [4.547, 6.591, 32.532], [4.495, 8.132, 34.681], [6.752, 9.613, 34.618], [6.76, 11.27, 32.509]]}, "run_times": ["r²SCAN+rVV10 relaxation of a strained layer in VASP, 2 runs (32 atoms): 1,921 to 2,358 s each on 16 vCPUs (AMD EPYC, Intel Xeon).", "r²SCAN and HSE06 levels of a strained layer in VASP, 2 runs (32 atoms): 2,346 to 4,704 s each on 16 vCPUs (AMD EPYC).", "r²SCAN levels of a strained layer, without and with spin–orbit coupling, in VASP, 2 runs (32 atoms): 1,247 to 1,306 s each on 16 vCPUs (AMD EPYC, Intel Xeon).", "r²SCAN relaxation of the superlattice in VASP, 2 runs (128 atoms): 1,263 to 5,238 s each on 60 vCPUs (Intel Xeon)."]}